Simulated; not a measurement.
{"formula": "Li4ZrS4", "space_group": "C2/m", "property": "electric field gradients and quadrupole couplings", "method": {"name": "r²SCAN", "program": "dft", "known_error": "In our tests on 74 crystals, 83 quadrupole couplings of various elements lay typically 10% from the measured ones, and within 25% four times in five, though small ones can be far off."}, "notes": ["The gradients are for atoms at rest. Vzz is the tensor's principal value of largest size. A coupling is the size of eQVzz/h, for the isotope's tabulated quadrupole moment Q (Stone, IAEA, INDC(NDS)-0833, 2021). A site's number counts its element's sites in the structure's order.", "The remaining notes are on the crystal's structure and ground state.", "The gap in r²SCAN is typically 20 to 30% too narrow, by our tests."], "caution": "Some of these results are doubtful; see the notes after them.", "structure": {"cell": {"a": 12.435, "b": 3.734, "c": 9.197, "beta": 125.78}, "sites": [["Li", "4i", 0.2074, 0, 0.8168], ["Li", "4i", 0.35, 0, 0.6231], ["Zr", "2a", 0, 0, 0], ["S", "4i", 0.2299, 0, 0.2991], ["S", "4i", 0.4231, 0, 0.1169]], "relaxed_in": "r²SCAN", "starting_structure": "a calculated one from the Alexandria database"}, "values": {"sites": {"Li1": {"Vzz_1e21_V_per_m2": 0.083, "asymmetry": 0.57, "Vzz_axis": "at 20° to its shortest bond (to S)", "isotope": "7Li", "quadrupole_coupling_size_MHz": 0.08, "highest_NQR_line_MHz": 0.042}, "Li2": {"Vzz_1e21_V_per_m2": -0.045, "asymmetry": 0.86, "Vzz_axis": "at 26° to its shortest bond (to S)", "isotope": "7Li", "quadrupole_coupling_size_MHz": 0.043, "highest_NQR_line_MHz": 0.024}, "Zr": {"Vzz_1e21_V_per_m2": -4.66, "asymmetry": 0.12, "isotope": "91Zr", "quadrupole_coupling_size_MHz": 19.8, "highest_NQR_line_MHz": 5.94}, "S1": {"Vzz_1e21_V_per_m2": 1.06, "asymmetry": 0.4, "isotope": "33S", "quadrupole_coupling_size_MHz": 1.78, "highest_NQR_line_MHz": 0.916}, "S2": {"Vzz_1e21_V_per_m2": -2.61, "asymmetry": 0.34, "isotope": "33S", "quadrupole_coupling_size_MHz": 4.38, "highest_NQR_line_MHz": 2.23}}}, "ground_state": {"method": "r²SCAN", "program": "dft", "energy_above_hull_meV_per_atom": 39, "magnetic_order": "none"}, "notes_on_the_results": {"notes": ["Where the asymmetry is near 1, Vzz's sign and axis say little."]}, "run_times": {"this_property": ["r²SCAN single point with electric field gradients (9 atoms, 240 k-points): 12 s on 4 vCPUs (Intel Xeon)."]}}